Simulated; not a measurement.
{"subject": "Diffusion of one Cu adatom on Mo(110) under 1.5% of biaxial compression", "series": ["Adatoms on Mo(110) under 1.5% of biaxial compression, in which the adatom changes", "Cu adatoms on Mo(110), under strain, in which the biaxial strain changes"], "substrate": "The cell has Mo₆₄ and one adatom, in 10.73 × 10.73 Å at 109°, and is 22.2 Å high. It was cut from the bcc crystal (a = 3.143 Å in r²SCAN+rVV10), with close-packed rows along x, and its lowest 32 atoms are held. The clean slab was relaxed in each semilocal method, also from one random shake, which found nothing lower by over 0.02 eV. No other reconstruction was tried, whatever the real face does.", "method": {"r²SCAN+rVV10": "Plane-wave PAW in the DFT code, with a cutoff of 450 eV (the middle of a smooth one), 3 × 3 k-points centred on Γ, Gaussian smearing of 0.15 eV extrapolated to zero, and a dipole correction. Sites and saddles were run without spin, unless a test of each found a lower magnetic state. Each site and saddle is converged to 0.03 eV/Å on DFT's own forces, and each saddle's DFT curvature along its path is negative or nearly zero, unless a doubt says otherwise. Forces had an SCF tolerance of 1e-6 eV an atom, which is looser than the default. Each energy had the default, and the program's search for lower electronic states.", "PBEsol": "Converged in the same way at its own lattice constant (-0.4%), with a cutoff of 420 eV. Its points began at r²SCAN+rVV10's, and it had no search of its own for other sites or paths.", "RPBE": "Converged in the same way at its own lattice constant (+1.0%), with a cutoff of 420 eV. Its points began at r²SCAN+rVV10's, and it had no search of its own for other sites or paths.", "search": "The learned potential PET-MAD-S v1.6.0 and then PET-OMat-S v1.0.0, corrected to this case's 10 r²SCAN+rVV10 points, proposed the structures. From 6 unlike places it found 1 site and traced 2 paths between sites, and 2 exchanges with one surface atom, of which DFT followed the lowest if it came within about 0.6 eV of the hops. Every energy here is DFT's, but which sites a saddle joins, and the stability of each point in other directions, rest on that corrected potential. An exchange that DFT didn't follow can still end far below the adatom's lowest site.", "left_out": "The energies have no zero-point or thermal part, and no spin–orbit coupling. The cell is neutral, and the surface has no defects but those named."}, "known_errors": ["No measurement on a strained, capped, alloyed or partly covered metal was compared. Against 87 measured barriers on flat faces, mostly of metals, r²SCAN+rVV10's median error is 26% (0.08 eV), more often too high than too low, which misses our mark of 20%. Between cases that share an adatom or a substrate and differ by over 0.1 eV, it has the right order in 169 of 186 pairs, with a mean error of 47% of the mean difference. The measurements have errors too, and those of different laboratories sometimes differ severalfold. On the 67 that all three have, the median errors are 25% in r²SCAN+rVV10, 26% in PBEsol and 19% in RPBE.", "Against 26 measured adsorption energies of metal atoms, nearly all on metals, r²SCAN+rVV10's median error is 26% (0.53 eV; always guessing the measured median gives 15%), and it binds too strongly in 21. That misses our mark of 10%.", "A harder search from other starts, begun on another potential, was made for 24 random cases of this sort. It changed none of 31 barriers by over 0.03 eV, and 2 more had a value in only one of the searches. Rearranged structures are only met by chance, and it met one over 0.1 eV below the usual search's lowest in 1 of those cases. In one its lowest site was 1.6 eV (20%) higher.", "In 15 random cases on flat metals, two more layers with a finer k-mesh and more vacuum changed barriers by a mean of 0.01 eV (2% of their mean size) and at most 0.03 eV, and adsorption energies by a mean of 0.04 eV (1% or less of their mean size) and at most 0.14 eV. In 1 case the larger cell gave no barrier. In one more the two cells' lowest sites were unlike structures, 2.8 eV apart.", "In 11 random cases on flat metals, a wider cell changed barriers by a mean of 0.01 eV (3% of their mean size) and at most 0.07 eV, and adsorption energies by a mean of 0.04 eV (1% of their mean size) and at most 0.11 eV. In one more the two cells' lowest sites were unlike structures, 1.1 eV apart."], "meanings": "An adsorption energy is from the clean slab and the free atom, and is negative where the atom binds. A barrier for hopping is the highest saddle on the lowest route that was found from the adatom's lowest site to a copy of it, less that site's energy. A structure counts as rearranged, and not as a site, if an atom of the slab has left its place, or if the adatom lies over 2 Å below where it would touch the slab from above (by covalent radii).", "energies_eV": {"barrier for hopping, in the easiest direction": {"r²SCAN+rVV10": 0.255, "PBEsol": 0.26, "RPBE": 0.202}, "adsorption energy": {"r²SCAN+rVV10": -3.75, "PBEsol": -3.73, "RPBE": -2.938}}, "agreement_between_methods": ["The barrier for hopping spans 0.058 eV among these 3 methods, or 24% of their mean size.", "The adsorption energy spans 0.812 eV among these 3 methods, or 23% of their mean size.", "They agree on the sign of each energy that more than one of them gives."], "rates_per_second": {"about": "At 25, 100, 250 and 400 °C, for crossing one copy of that saddle from the site that its barrier counts from, by transition-state theory with no tunnelling or recrossing. Every method takes r²SCAN+rVV10's prefactors, which treat the adatom alone, on a held slab, as a quantum harmonic oscillator. The prefactors haven't been checked against measurements, and an error of 0.1 eV in a barrier changes a rate 49-fold at 25 °C and 5.6-fold at 400 °C.", "hopping, in the easiest direction": {"prefactor": "1.1e12, 1.1e12, 1.1e12, 1.1e12 (from vibrations of 1.1, 3.3 and 5.4 THz at the site, and 3.0 and 5.6 THz across the saddle)", "r²SCAN+rVV10": "5.5e7, 4.0e8, 3.9e9, 1.4e10", "PBEsol": "4.5e7, 3.4e8, 3.5e9, 1.3e10", "RPBE": "4.3e8, 2.1e9, 1.3e10, 3.4e10", "fastest_over_slowest": "9.6, 6.1, 3.6, 2.7"}}, "routes_in_r²SCAN+rVV10": {"barrier for hopping, in the easiest direction": "Routes of this height span the whole plane. On the corrected potential one of them has 1 move, of 2.7 Å, and advances by (2.7, 0.0) Å."}, "sites_and_saddles_in_r²SCAN+rVV10": {"lowest site": {"place": "a long bridge (the lattice's own site)", "nearest_neighbours_A": "2 Mo at 2.51, 1 Mo at 2.86, 1 Mo at 2.89", "height_over_the_clean_slab's_outermost_atom_A": 1.93, "most_displaced_atom_of_the_slab": "Mo, by 0.05 Å", "adatom's_Bader_charge_e": -0.25, "adatom's_Hirshfeld_moment_muB": 0.0, "change_in_the_work_function_eV": -0.2, "atoms_around_the_adatom_A": "Cu 0.00 0.00 0.00; Mo 0.93 1.29 -1.94; Mo -0.91 -1.31 -1.94; Mo -1.76 1.24 -1.88; Mo 1.79 -1.26 -1.88; Mo 0.01 -0.01 -4.10"}, "saddle of the hop": {"energy_over_the_lowest_site_eV": 0.255, "place": "a short bridge", "nearest_neighbours_A": "2 Mo at 2.48", "height_over_the_clean_slab's_outermost_atom_A": 2.04, "most_displaced_atom_of_the_slab": "Mo, by 0.06 Å", "adatom's_Bader_charge_e": -0.21, "adatom's_Hirshfeld_moment_muB": 0.0, "change_in_the_work_function_eV": -0.26, "adatom's_rough_share_of_the_motion_along_the_path": 0.98, "atoms_around_the_adatom_A": "Cu 0.00 0.00 0.00; Mo 0.47 -1.31 -2.05; Mo -0.48 1.31 -2.05; Mo 2.22 1.24 -2.00; Mo -2.22 -1.24 -2.00; Mo 3.13 -1.27 -2.01; Mo -3.14 1.27 -2.02"}}, "clean_surface": {"work_function_eV": {"r²SCAN+rVV10": 4.82, "PBEsol": 4.78, "RPBE": 4.5}, "top_layer's_d_band_centre_from_the_Fermi_level_eV": {"r²SCAN+rVV10": {"Mo": -0.24}}}, "free_atom": {"moment_muB": {"r²SCAN+rVV10": 1.0, "PBEsol": 1.0, "RPBE": 1.0}}, "run_times": ["r²SCAN+rVV10 relaxation of a bulk metal in the DFT code (1 atoms): 9 s on 8 vCPUs (AMD EPYC).", "r²SCAN+rVV10 relaxation of a clean slab (64 atoms): 350 s on 16 vCPUs (AMD EPYC).", "search for sites and paths on the learned potential PET-MAD-S v1.6.0 (65 atoms): 239 s on 8 vCPUs (AMD EPYC).", "r²SCAN+rVV10 single points that steer the search in the DFT code (65 atoms): 241 s on 16 vCPUs (Intel Xeon).", "search for sites and paths on the learned potential PET-OMat-S v1.0.0, corrected to the DFT points so far, 2 runs (65 atoms): 160 to 248 s each on 8 vCPUs (AMD EPYC).", "r²SCAN+rVV10 points that settle a minimum, and its search for lower states, in the DFT code (65 atoms): 1,393 s on 16 vCPUs (Intel Xeon).", "r²SCAN+rVV10 points that settle a saddle, and its search for lower states, in the DFT code (65 atoms): 746 s on 16 vCPUs (Intel Xeon 6975P-C).", "r²SCAN+rVV10 single point of a clean slab, with the search for lower states, in the DFT code (64 atoms): 348 s on 16 vCPUs (AMD EPYC).", "r²SCAN+rVV10 states of a free atom in the DFT code (1 atoms): 31 s on 8 vCPUs (AMD EPYC).", "r²SCAN+rVV10 single points for the adatom's vibrations in the DFT code, 2 runs (65 atoms): 218 to 476 s each on 16 vCPUs (AMD EPYC, Intel Xeon).", "PBEsol relaxation of a bulk metal in the DFT code (1 atoms): 7 s on 8 vCPUs (AMD EPYC).", "PBEsol relaxation of a clean slab, 2 runs (64 atoms): 42 to 291 s each on 16 vCPUs (AMD EPYC, Intel Xeon).", "PBEsol single point of a clean slab, with the search for lower states, in the DFT code (64 atoms): 286 s on 16 vCPUs (AMD EPYC).", "PBEsol states of a free atom in the DFT code (1 atoms): 11 s on 8 vCPUs (AMD EPYC).", "PBEsol points that settle a minimum, and its search for lower states, in the DFT code (65 atoms): 550 s on 16 vCPUs (Intel Xeon).", "PBEsol points that settle a saddle, and its search for lower states, in the DFT code (65 atoms): 397 s on 16 vCPUs (Intel Xeon 6975P-C).", "RPBE relaxation of a bulk metal in the DFT code (1 atoms): 7 s on 8 vCPUs (AMD EPYC).", "RPBE relaxation of a clean slab, 2 runs (64 atoms): 47 to 300 s each on 16 vCPUs (AMD EPYC, Intel Xeon).", "RPBE single point of a clean slab, with the search for lower states, in the DFT code (64 atoms): 349 s on 16 vCPUs (AMD EPYC).", "RPBE states of a free atom in the DFT code (1 atoms): 11 s on 8 vCPUs (AMD EPYC).", "RPBE points that settle a minimum, and its search for lower states, in the DFT code (65 atoms): 395 s on 16 vCPUs (AMD EPYC).", "RPBE points that settle a saddle, and its search for lower states, in the DFT code (65 atoms): 480 s on 16 vCPUs (Intel Xeon)."]}